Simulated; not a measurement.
{"formula": "Y2Ni15Ir2", "space_group": "R-3m", "property": "magnetic ground state among collinear orders", "method": {"name": "r²SCAN", "program": "dft", "known_error": "On metals of V to Ni other than oxides and halides in our tests, it told rightly whether a magnet has a net moment or is an antiferromagnet in 82 of 96, made strong magnets' net moments 14% too large on average, and gave moments to 13 of 22 that have no magnetic order. Its competing phases and elements may have used any of our builds. Put on one zero, their energies agreed within 0.13 meV per atom in nine of ten, but about one magnetic run in fifty ended in another state."}, "notes": ["The moments are spins alone, and a site's is that within a sphere whose radius is about 0.4 of its atom's shortest bond.", "A label such as Ni1 counts that element's sites, in the structure's order.", "The values with spin–orbit coupling rest on a further run, with no atom moved and the spins started along c. All the others leave it out.", "Moments that are too large can reverse the polarisation's sign, as they do in iron.", "In our tests r²SCAN made most magnetic metals' net moments too large, a few by over half. A weak moment can be several times too large, and even a large one may not be real."], "caution": "Some of these results are doubtful; see the notes after them.", "structure": {"cell": {"a": 8.288, "c": 12.148}, "sites": [["Y", "6c", 0, 0, 0.344], ["Ni", "9d", 0.5, 0, 0.5], ["Ni", "18f", 0.295, 0, 0], ["Ni", "18h", 0.1657, 0.8343, 0.4894], ["Ir", "6c", 0, 0, 0.1029]], "relaxed_in": "r²SCAN", "starting_structure": "a calculated one from the Alexandria database"}, "values": {"magnetic_order": "ferromagnetic", "kind_of_order_is_decided_in_this_method": true, "net_moment_μB_per_formula_unit": 9.56, "magnetisation_T": 0.46, "site_moments_μB": {"Y": -0.08, "Ni1": 0.62, "Ni2": 0.64, "Ni3": 0.67, "Ir": 0.59}, "spin_polarisation_at_fermi_level_percent": -57, "with_spin_orbit": {"sizes_of_spin_moments_μB": {"Ni": 0.62, "Ir": 0.53}, "net_spin_moment_μB_per_formula_unit": 9.04}, "without_it_on_the_same_k_points": {"sizes_of_spin_moments_μB": {"Ni": 0.63, "Ir": 0.57}, "net_spin_moment_μB_per_formula_unit": 9.22}, "list_of_orders": [{"order": "parallel spins", "energy_meV_per_magnetic_atom": 0}, {"order": "no moments", "energy_meV_per_magnetic_atom": 58}]}, "ground_state": {"method": "r²SCAN", "program": "dft", "energy_above_hull_meV_per_atom": 43}, "notes_on_the_results": {"notes": ["By their coarse meshes of k-points, the list's energies can be several meV off.", "The polarisation is averaged over about 0.1 eV, and is negative since it favours the minority spin.", "This is the lowest state found from ten collinear starts. The list's distances and energies, per Ni or Ir atom, are from rougher runs with fewer k-points, on the structure relaxed from parallel spins. With the two compared states relaxed and with the full k-points, the best other state lies 56 meV per Ni or Ir atom higher."]}}